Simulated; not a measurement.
{"formula": "Co2RhIr3", "space_group": "R-3m", "property": "plasma frequency and Fermi velocity", "method": {"name": "r²SCAN", "program": "The DFT code and BoltzTraP2 26.3.1", "known_error": "In our tests on 28 metals, its plasma frequencies missed the measured ones by 13% in the median and were mostly too high, most of all in the magnets Fe and FeSn, at 1.7 and 2.6 times the measured."}, "notes": ["BoltzTraP2 interpolated the bands from 4288 irreducible k-points. The sums over the Fermi surface are at 300 K, without spin–orbit coupling. The plasma frequency is Drude's, unscreened. All electrons are taken to have one mean free path λ, which isn't calculated. Correlations that make electrons heavier are left out.", "These are the figures of the magnetic order that is given, and can change much with that order.", "The remaining notes are on the crystal's structure and ground state.", "r²SCAN puts the magnetic metals Cr, Fe and Co too low in energy beside many of their compounds, so one that has been made can seem unstable, most of all where that element is among its competing phases.", "r²SCAN can give a metal moments that are too large, or that the real one lacks, and can choose the wrong order."], "values": {"plasma_frequency_eV": 4.79, "rms_fermi_velocity_1e5_m_per_s": 3.18, "resistivity_times_mean_free_path_1e-16_ohm_m2": 7.83, "lowest_plasma_frequency_eV": 2.96, "highest_plasma_frequency_eV": 5.48, "resistivity_times_mean_free_path_along_best_axis_1e-16_ohm_m2": 6.41, "resistivity_times_mean_free_path_along_worst_axis_1e-16_ohm_m2": 14.1}, "structure": {"cell": {"a": 5.36, "c": 19.163}, "sites": [["Co", "3a", 0, 0, 0], ["Co", "9e", 0.5, 0, 0], ["Rh", "6c", 0, 0, 0.2253], ["Ir", "18h", 0.1662, 0.8338, 0.1079]], "relaxed_in": "r²SCAN", "starting_structure": "a calculated one from the Alexandria database"}, "ground_state": {"method": "r²SCAN", "program": "dft", "energy_above_hull_meV_per_atom": 60, "magnetic_order": "antiferromagnetic"}, "notes_on_the_results": {"notes": ["The plasma frequency is 5.48 eV in the ab plane and 2.96 along c, with a root mean square of 4.79. On their own k-mesh, these sums have 1.15 states per eV and atom at the Fermi level.", "The resistivity times λ is 6.41 × 10⁻¹⁶ Ω m² in the ab plane and 14.1 along c, with a harmonic mean of 7.83."]}, "run_times": {"this_property": ["r²SCAN single point with band energies, 44 runs (24 atoms, 392 k-points, spin-polarised): from 57 s (bands at 42 k-points) to 4.9 min (bands at 160 k-points) on 16 vCPUs, summing to 2.0 h.", "BoltzTraP2, band interpolation and Boltzmann transport, 5 runs (24 atoms): from 8 s (54 bands, 42 irreducible k-points) to 33 s (56 bands, 1,344 irreducible k-points) on 4 vCPUs (AMD EPYC), summing to 78 s.", "BoltzTraP2, band interpolation and Boltzmann transport (24 atoms, 56 bands, 4,288 irreducible k-points): 91 s on 32 vCPUs (AMD EPYC).", "Together these used 33 vCPU-hours."]}}